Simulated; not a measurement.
{"formula": "Sr2Ni", "space_group": "Pnma", "property": "Bader charges", "method": {"name": "r²SCAN+rVV10, with Bader's analysis of the density", "program": "our DFT code", "known_error": "In our tests on over 100 crystals, our DFT code's and VASP's mean charges of an element differed by 0.01 e in the median, and by about 0.3 e at most, in perchlorates, where our DFT code's match a calculation with all the electrons."}, "notes": ["Sites are numbered by element in the order of the structure's list, and are given only where an element's atoms differ by 0.05 e or more.", "A Bader charge is not an oxidation state: in a salt it's usually smaller, and in an alloy it also counts how the atoms share the space.", "Our own script averages the atoms' charges, and gives any maximum of the density on a bond between two like atoms of a non-metal or metalloid to those atoms.", "Electrons between the atoms, as in an electride, count as an atom's unless the density has a maximum there."], "caution": "The crystal's structure or ground state is in some doubt; see the notes after the results.", "values": {"mean_charges_e": {"Sr": 0.72, "Ni": -1.45}, "charges_of_unlike_sites_e": {"Sr1": 0.74, "Sr2": 0.7}, "mean_basin_volumes_Å3": {"Sr": 37.5, "Ni": 33.9}}, "structure": {"cell": {"a": 6.741, "b": 4.17, "c": 15.502}, "sites": [["Sr", "4c", 0.1449, 0.25, 0.1592], ["Sr", "4c", 0.3371, 0.25, 0.9115], ["Ni", "4c", 0.4327, 0.25, 0.509]], "relaxed_in": "r²SCAN+rVV10", "starting_structure": "a calculated one from the Alexandria database"}, "ground_state": {"method": "r²SCAN+rVV10", "program": "our DFT code", "energy_above_hull_meV_per_atom": 34, "magnetic_order": "antiferromagnetic", "kind_of_order_is_decided_in_this_method": false}, "notes_on_the_results": {"notes": ["The remaining notes are on the crystal's structure and ground state.", "The magnetic order is undecided, since the lowest states are too close to rank with confidence. DFT often gives a metal weak moments that the real one lacks, so this one's may not be real."]}, "run_times": {"this_property": ["Our DFT code, r²SCAN+rVV10 single point with Bader charges (24 atoms, 96 k-points, spin-polarised): 26 min on 16 vCPUs (AMD EPYC)."]}}